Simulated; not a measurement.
{"formula": "SrZrO3", "space_group": "I4/mcm", "property": "Raman spectrum", "method": {"name": "harmonic modes at Γ, from force constants, Born charges and Raman tensors by perturbation theory in r²SCAN, with Placzek's formula for a powder's areas at 532 nm and 300 K, off resonance", "program": "The DFT code, with our own scripts for the modes, their symmetries and their areas", "known_error": "In our tests on 40 insulators, half of 110 measured Raman lines were met within 1.4%, and nine in ten within 7%; none of those crystals had an imaginary mode at Γ."}, "notes": ["Strongest means of largest area. Widths aren't calculated, and a narrow line may stand taller.", "A mode whose frequency is imaginary or zero has no Raman strength.", "Only a few kinds of bond are examined in naming a mode's motion, so it may also stretch others.", "A negative frequency is an imaginary one.", "The remaining notes are on the crystal's structure and ground state.", "A real form can lie above another if it is made at high pressure or temperature. DFT can also misrank two forms, as r²SCAN puts rutile above anatase, and hcp Co above bcc.", "The gap in r²SCAN is typically 20 to 30% too narrow, by our tests."], "caution": "Some of these results are doubtful; see the notes after them.", "structure": {"cell": {"a": 5.771, "c": 8.358}, "sites": [["Sr", "4b", 0, 0.5, 0.25], ["Zr", "4c", 0, 0, 0], ["O", "4a", 0, 0, 0.25], ["O", "8h", 0.192, 0.692, 0]], "relaxed_in": "r²SCAN", "starting_structure": "a calculated one from the Materials Project"}, "values": {"lines_allowed_by_symmetry": 7, "strongest_line_cm-1": null, "strongest_line_percent_of_area": null, "strongest_line_efficiency_1e-9_per_cm_per_sr": null, "total_efficiency_1e-9_per_cm_per_sr": null, "lines": [{"frequency_cm-1": -84, "symmetry": "Eg", "area_percent_of_strongest": null, "kinetic_energy_and_motion": "O 87%"}, {"frequency_cm-1": 130, "symmetry": "Eg", "area_percent_of_strongest": null, "kinetic_energy_and_motion": "Sr 85%"}, {"frequency_cm-1": 138, "symmetry": "B2g", "area_percent_of_strongest": null, "kinetic_energy_and_motion": "Sr 99%"}, {"frequency_cm-1": 263, "symmetry": "A1g", "area_percent_of_strongest": null, "kinetic_energy_and_motion": "O 100%"}, {"frequency_cm-1": 382, "symmetry": "Eg", "area_percent_of_strongest": null, "kinetic_energy_and_motion": "O 98%"}, {"frequency_cm-1": 412, "symmetry": "B2g", "area_percent_of_strongest": null, "kinetic_energy_and_motion": "O 99%"}, {"frequency_cm-1": 555, "symmetry": "B1g", "area_percent_of_strongest": null, "kinetic_energy_and_motion": "O 100%; stretches Zr–O"}], "optical_modes_by_where_symmetry_allows_them": {"Raman": "A1g + B1g + 2B2g + 3Eg", "infrared": "3A2u + 5Eu", "neither Raman nor infrared": "A1u + 2A2g + B1u"}, "mean_electronic_permittivity": 4.25}, "ground_state": {"method": "r²SCAN", "program": "dft", "energy_above_hull_meV_per_atom": 10, "magnetic_order": "none"}, "notes_on_the_results": {"notes": ["By the unsettled areas, the line of largest area above 50 cm⁻¹, at 138 cm⁻¹ and of symmetry B2g, has an efficiency of 45.1 × 10⁻⁹ per cm and steradian, and 29% of the area of all the lines above 50 cm⁻¹. Together, they have 158 × 10⁻⁹ per cm and steradian.", "The line at 555 cm⁻¹ is 74% as strong as the strongest, so the calculation's error could make them change places.", "No strongest line or area counts as a value, since the structure is unstable as calculated.", "In the vibration at 138 cm⁻¹, with the largest move of an atom taken as 0.1 Å, the first-order changes of length include −0.09 to +0.09 Å for Sr–O (2.61 to 2.89 Å long, and changing most at 2.61).", "For the three strongest lines by the unsettled areas, the sites with at least 15% of the kinetic energy are: Sr (99%) in the B2g line at 138 cm⁻¹; O2 (100%) in the B1g line at 555 cm⁻¹; O2 (100%) in the A1g line at 263 cm⁻¹. An element's sites are numbered in the structure's order.", "An imaginary frequency means that in r²SCAN the crystal would distort along that vibration. Moving the atoms along the vibration at 84i cm⁻¹ would lower the space group to C2/c or C2/m, or further, depending on how its components are combined.", "Its harmonic spectrum, by frozen waves, has a mode of 84i cm⁻¹ at Γ, so the crystal may distort at 0 K, and all of this is for the undistorted structure.", "The remaining notes are on the crystal's structure and ground state.", "The crystal lies 10 meV per atom above another structure of this formula, a measured one (COD 1528398) in space group Pnma."]}, "run_times": {"this_property": ["r²SCAN DFPT Γ-point phonons, permittivity and Born charges with their ground state (10 atoms, 75 k-points, further k-points of its own for the field's response): 15 s on 16 vCPUs (AMD EPYC).", "r²SCAN DFPT Raman tensors and χ⁽²⁾ with their ground state (10 atoms, 3×3×3 k-mesh, 5×5×5 k-mesh for the density and further k-points of its own for the field's response): 33 s on 16 vCPUs (AMD EPYC).", "Together these used 13 vCPU-minutes."]}}